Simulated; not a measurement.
{"formula": "GdNi2B2C", "space_group": "I4/mmm", "property": "relaxed structure and formation energy", "method": {"name": "r²SCAN", "program": "dft", "known_error": "On alloys and other crystals with few anions or none in our tests, it missed measured formation enthalpies by 0.05 eV per atom and volumes by 1.5% on average. Its competing phases and elements may have used any of our builds. Put on one zero, their energies agreed within 0.13 meV per atom in nine of ten, but about one magnetic run in fifty ended in another state."}, "notes": ["A learned potential took the relaxation's first steps, and DFT finished it. No distortion of lower symmetry was looked for, except any that an order of spins or orbitals brings, so the crystal may be unstable against one.", "The hull is built from a list of measured and predicted phases of these elements, in the same method. Most of those were relaxed by a learned potential and then loosely by DFT, which in a few left the potential's cell as it was.", "In our tests the cohesive energies of 22 transition metals missed by 0.4 eV per atom on average, and a compound carries its elements' errors in proportion.", "The states at the Fermi level are averaged over about 0.1 eV.", "Our list of phases has no other structure of this formula, so none was compared.", "r²SCAN can choose the wrong magnetic order in a metal."], "caution": "Some of these results are doubtful; see the notes after them.", "values": {"formation_energy_eV_per_atom": -0.527, "energy_above_hull_meV_per_atom": 0, "cohesive_energy_eV_per_atom": 6.08, "band_gap_eV": 0.0, "states_at_fermi_level_per_eV_per_atom": 0.41, "unenhanced_sommerfeld_coefficient_mJ_per_K2_per_mol_of_atoms": 0.97, "density_g_per_cm3": 7.84, "volume_Å3_per_atom": 10.88, "magnetic_order": "ferromagnetic", "kind_of_order_is_decided_in_this_method": false, "net_moment_μB_per_formula_unit": 7.28, "dimensions_of_bonding": 3, "is_polar": false, "nearest_neighbours_Å": {"B–C": 1.49, "Ni–B": 2.08, "Gd–C": 2.52}, "neighbours": {"Gd": "4 C at 2.52 Å, 8 B at 2.93 Å, 8 Ni at 3.12 Å and 4 Gd at 3.57 Å [2 more B at 3.64 Å]", "Ni": "4 B at 2.08 Å, 4 Ni at 2.52 Å and 4 Gd at 3.12 Å [NiB₄ tetrahedron, angles 105 to 118°]", "B": "1 C at 1.49 Å and 4 Ni at 2.08 Å", "C": "2 B at 1.49 Å (180° apart) and 4 Gd at 2.52 Å"}, "lowest_mixture_of_other_formulas": [{"formula": "Gd3Ni4B4C3", "space_group": "I4/mmm", "share_of_atoms": 0.544, "formation_energy_eV_per_atom": -0.533, "structure_is_from": "OQMD"}, {"formula": "GdNi12B6", "space_group": "R-3m", "share_of_atoms": 0.264, "formation_energy_eV_per_atom": -0.394, "structure_is_from": "the Materials Project"}, {"formula": "GdB2C2", "space_group": "P4/mbm", "share_of_atoms": 0.125, "formation_energy_eV_per_atom": -0.514, "structure_is_from": "the Materials Project"}, {"formula": "GdNiB4", "space_group": "I4/mmm", "share_of_atoms": 0.067, "formation_energy_eV_per_atom": -0.609, "structure_is_from": "the Materials Project"}], "energy_above_that_mixture_meV_per_atom": -29}, "measured": ["The measured magnetic order of its Gd atoms is antiferromagnetic, in a bunched, spiral-like pattern, by ¹⁵⁵Gd Mössbauer spectroscopy, at low temperature (Tomala et al., Physical Review B, 1998).", "The measured Néel temperature of its Gd atoms is 19.5 K, from the specific heat, on a single crystal (El Massalami et al., arXiv:cond-mat/0302526, 2003).", "A real order can be non-collinear, or repeat over a longer distance than any of the few arrangements that are calculated.", "Measured: saturation moment per atom 1.2 μB (single crystal, in a saturating field, 1.5 K, extraction magnetometry)."], "structure": {"cell": {"a": 3.566, "c": 10.261}, "sites": [["Gd", "2a", 0, 0, 0], ["Ni", "4d", 0, 0.5, 0.25], ["B", "4e", 0, 0, 0.3544], ["C", "2b", 0, 0, 0.5]], "relaxed_in": "r²SCAN", "before_relaxation": {"source": "a calculated one from the Materials Project", "space_group": "I4/mmm", "cell": {"a": 3.585, "c": 10.292}, "sites": [["Gd", "2a", 0, 0, 0], ["Ni", "4d", 0, 0.5, 0.25], ["B", "4e", 0, 0, 0.3547], ["C", "2b", 0, 0, 0.5]]}}, "notes_on_the_results": {"notes": ["Another state ties with parallel spins, which are shown by convention.", "Through its 4 C, Gd shares edges with 4 Gd, and corners with 4 Gd (Gd–C–Gd 180°). That count leaves out Ni and B.", "The formation energy is relative to ferromagnetic hcp Gd, ferromagnetic fcc Ni, α-rhombohedral B and graphite.", "The relaxed crystal is itself among the listed phases, one from the Materials Project, and the Materials Project or the COD lists a sample in its space group.", "The magnetic order is undecided, since the lowest states are too close to rank with confidence."]}, "run_times": {"relaxation_and_ground_state": ["r²SCAN single point, 5 runs (spin-polarised): from 8 s (6 atoms, 147 k-points) to 20 s (6 atoms, 1,600 k-points) on 4 vCPUs (AMD EPYC), summing to 68 s.", "r²SCAN single point, 3 runs (12 atoms, spin-polarised): from 7 s (400 k-points, light settings) to 19 s (800 k-points) on 16 vCPUs (AMD EPYC), summing to 36 s.", "r²SCAN relaxation, 3 runs (spin-polarised, 5 steps): from 8 s (6 atoms, 576 k-points) to 30 s (12 atoms, 800 k-points) on 16 vCPUs (AMD EPYC), summing to 55 s.", "r²SCAN single point with band energies (6 atoms, 1,600 k-points, bands at 278 k-points, spin-polarised): 12 s on 16 vCPUs (AMD EPYC).", "Together these used 32 vCPU-minutes."]}}